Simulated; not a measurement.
{"formula": "TlInS2", "space_group": "R-3m", "property": "refractive index and optical absorption", "method": {"name": "r²SCAN by independent particles, moved to HSE06's gap, without excitons, local fields, phonons or spin–orbit coupling", "program": "dft", "known_error": "In our tests on 54 crystals with direct gaps over 1.2 eV, it missed the refractive index measured below the gap by 3% on average, while Abbe numbers were about a quarter too high, and absorption near the edge was often only half the measured."}, "notes": ["If p, d or f levels of Tl form a band edge, spin–orbit coupling mixes them, which can shrink the spread between polarisations.", "The onsets share the error of HSE06's gap. In our tests on 150 semiconductors to which it gave 1 to 4 eV, HSE06 missed the measured gap by 0.3 eV on average, and was up to about 1 eV too narrow in ionic ones.", "Coordinates of k are in the reciprocal axes of the conventional cell.", "The remaining notes are on the crystal's structure and ground state.", "The measured crystal that matches it was made under high pressure, and may be only metastable at normal pressure."], "caution": "Some of these results are doubtful; see the notes after them.", "values": {"refractive_index_at_long_wavelengths": 2.93, "electronic_permittivity": 8.56, "refractive_index_at_589_nm": 3.36, "refractive_index_at_589_nm_by_polarisation": {"across c": 3.14, "along c": 3.76}, "birefringence_at_long_wavelengths": 0.317, "birefringence_at_589_nm": 0.617, "abbe_number": null, "onset_of_direct_absorption_at_1_per_μm_eV": 2.05, "onset_above_band_gap_eV": 0.75, "onset_of_direct_absorption_at_10_per_μm_eV": 2.71, "direct_absorption_at_589_nm_per_μm": 1.1, "efficiency_of_an_ideal_solar_cell_0.5_μm_thick_by_direct_absorption_percent": 12.2}, "measured": ["Measured on TlInS2 (C2/c): electronic permittivity 6.55 (in the basal plane, 300 K, Wemple-DiDomenico fit to the visible and near-infrared index).", "Measured on TlInS2 (C2/c): refractive index 2.7 (at 700 nm, in the basal plane, 300 K, reflection and transmission).", "Measured on TlInS2 (C2/c): refractive index 2.58 (at 1100 nm, in the basal plane, 300 K, reflection and transmission).", "Measured on TlInS2 (C2/c): refractive index 2.56 (in the basal plane, 300 K, Wemple-DiDomenico fit to the index from reflection and transmission)."], "structure": {"cell": {"a": 3.871, "c": 22.428}, "sites": [["Tl", "3a", 0, 0, 0], ["In", "3b", 0, 0, 0.5], ["S", "6c", 0, 0, 0.2307]], "relaxed_in": "r²SCAN", "starting_structure": "a measured one from the Crystallography Open Database"}, "ground_state": {"method": "r²SCAN", "program": "dft", "energy_above_hull_meV_per_atom": 0, "magnetic_order": "none"}, "notes_on_the_results": {"notes": ["Every transition is moved up by 0.26 eV, which makes the least direct gap 1.87 eV, as in HSE06. The band gap in HSE06 is 1.29 eV, and without phonons nothing is absorbed between the two.", "The transition across r²SCAN's least direct gap, at the zone-boundary point k = (0, 0, 1.5), is allowed: its Kane energy 2|p|²/m is 3.86 eV, as a mean over polarisations (0.00 across c and 12 along c).", "Some polarisation reaches 1 per μm at 1.89 eV, and at 2.48 eV all of them do, a spread of 0.59 eV. By axis, it is first reached at 2.48 eV across c and 1.89 eV along c.", "Up to 9 eV, the mean ε₂, smoothed, has peaks of 13 at 3.6 eV, 12 at 4.7 eV and 4.8 at 8.0 eV.", "Light of 589 nm lies above the direct gap, so the index there is the real part of a complex one, which we haven't tested and which can change fast with the wavelength. The mean index rises by 0.5111 from 656 to 486 nm, for an Abbe number of 4.6, which doesn't count, since the crystal absorbs at or near those wavelengths.", "Sunlight (AM1.5G) offers 36.0 mA/cm² above the band gap of 1.29 eV, of which a film 500 nm thick on a mirror, with no reflection at its front, absorbs 13.7 by direct transitions. With only the radiative loss of a perfect absorber with that gap, a film's efficiency would be 12.2%. With so indirect a gap a real film also absorbs with a phonon's help, as silicon does, and could be far more efficient.", "Spin–orbit coupling, which is left out, narrows the least direct gap by 0.07 eV, and may move the onsets by as much.", "The remaining notes are on the crystal's structure and ground state.", "Without spin–orbit coupling, a narrow gap in r²SCAN of a compound of Sb, Te, Hg or Tl can be too wide as well as too narrow."]}, "run_times": {"this_property": ["HSE06 single point with band energies (4 atoms, 196 k-points, bands at 4 k-points): 12 s on 16 vCPUs (AMD EPYC).", "r²SCAN single point with independent-particle optics, 2 runs (4 atoms, 432 k-points): 7 s (1 k-point for the optics, 8 empty bands) and 1.9 min (19 empty bands) on 4 vCPUs (AMD EPYC).", "Together these used 11 vCPU-minutes."]}}